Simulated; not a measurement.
{"formula": "K2PdSb2", "space_group": "Cmcm", "property": "Bader charges", "method": {"name": "r²SCAN+rVV10, with Bader's analysis of the density", "program": "our DFT code", "known_error": "In our tests on over 100 crystals, our DFT code's and VASP's mean charges of an element differed by 0.01 e in the median, and by about 0.3 e at most, in perchlorates, where our DFT code's match a calculation with all the electrons."}, "notes": ["A Bader charge is not an oxidation state: in a salt it's usually smaller, and in an alloy it also counts how the atoms share the space.", "Our own script averages the atoms' charges, and gives any maximum of the density on a bond between two like atoms of a non-metal or metalloid to those atoms.", "The values leave out spin–orbit coupling.", "The remaining notes are on the crystal's structure and ground state.", "Without spin–orbit coupling, a narrow gap in r²SCAN+rVV10 of a compound of Sb, Te, Hg or Tl can be too wide as well as too narrow."], "values": {"mean_charges_e": {"K": 0.77, "Pd": -0.52, "Sb": -0.51}, "mean_basin_volumes_Å3": {"K": 23.2, "Pd": 24.3, "Sb": 44.6}}, "structure": {"cell": {"a": 7.003, "b": 14.514, "c": 6.299}, "sites": [["K", "4c", 0, 0.1958, 0.25], ["K", "4c", 0, 0.5951, 0.25], ["Pd", "4a", 0, 0, 0], ["Sb", "8g", 0.2004, 0.8879, 0.25]], "relaxed_in": "r²SCAN+rVV10", "starting_structure": "a calculated one, made by putting other elements into a structure from the Materials Project or the Crystallography Open Database and relaxing it with the learned potential PET-OMat"}, "ground_state": {"method": "r²SCAN+rVV10", "program": "our DFT code", "energy_above_hull_meV_per_atom": 0, "magnetic_order": "none"}, "run_times": {"this_property": ["Our DFT code, r²SCAN+rVV10 single point with Bader charges (10 atoms, 128 k-points): 26 s on 4 vCPUs (AMD EPYC)."]}}